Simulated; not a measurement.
{"formula": "Ti4CuN2", "space_group": "Cmcm", "property": "orbital make-up of the electronic states", "method": {"name": "r²SCAN, with Löwdin's projections of the states", "program": "our DFT code", "known_error": "In our tests on 61 crystals, our DFT code and VASP agreed within 0.05 eV on a centre and 1 point on a share nine times in ten, but another choice of orbitals often changes a share by 10 to 60% of itself, and typically moves a centre by 0.1 eV, or by 0.3 for an early metal's d and 0.7 for a metal's p."}, "notes": ["Our DFT code projects the states on free atoms' orbitals, made orthogonal by Löwdin's method, and our own script averages over energy, so counts and shares are approximate.", "A shell's centre is the mean energy of the middle 80% of its filled states, over all its element's atoms, and its marks are the means around their 10% and 90% points. Its count includes its share of the bonds, so a formally empty shell has one too.", "What a shell has below the lowest energy that is counted, as in the 2s bands of N, O and F, is left out, so its count can be short.", "Energies are from the Fermi level, and states are counted down to −12 eV. A shell may have gaps between its marks, so its centre is a mean and needn't be a level. Weight in a distant band can pull a mark far out, and the centre too.", "Densities of states are of both spins, and are converged to about 5%, except beside narrow peaks and in dips. Those at the Fermi level are averaged over about 0.1 eV, so beside a steep edge they take in its tail.", "The rest of the states lies in shells that aren't named, such as most elements' outer s, or in no orbital, as between the atoms. Most metals' empty p shells aren't projected on, so their neighbours' counts and shares take in part of that weight."], "values": {"filled_shells": {"Ti 3d": {"electrons_per_atom": 2.8, "centre_eV": -2.28, "lower_mark_eV": -5.6, "upper_mark_eV": -0.3}, "Cu 3d": {"electrons_per_atom": 9.6, "centre_eV": -3.68, "lower_mark_eV": -4.2, "upper_mark_eV": -3.0}, "N 2p": {"electrons_per_atom": 4.2, "centre_eV": -5.17, "lower_mark_eV": -6.4, "upper_mark_eV": -3.8}}, "states_at_the_fermi_level_per_eV_per_atom": 0.49, "mean_states_per_eV_per_atom_in_ranges_from_the_fermi_level": {"−1.5 to 0 eV": 0.72, "−0.3 to 0 eV": 0.56, "0 to 0.3 eV": 0.4, "0 to 1.5 eV": 0.57}, "shares_at_the_fermi_level_percent": {"Ti 3d": 83, "Cu 3d": 5, "N 2p": 4, "the rest": 8}, "states_at_the_fermi_level_per_eV_per_atom_of_its_element": {"Ti 3d": 0.71, "Cu 3d": 0.18, "N 2p": 0.067}}, "structure": {"cell": {"a": 3.05, "b": 10.241, "c": 10.756}, "sites": [["Ti", "4a", 0, 0, 0], ["Ti", "4c", 0, 0.4213, 0.25], ["Ti", "8f", 0, 0.2602, 0.606], ["Cu", "4c", 0, 0.1137, 0.25], ["N", "8f", 0, 0.3663, 0.0606]], "relaxed_in": "r²SCAN", "starting_structure": "a calculated one from the Alexandria database"}, "ground_state": {"method": "r²SCAN", "program": "our DFT code", "energy_above_hull_meV_per_atom": 0, "magnetic_order": "none"}, "notes_on_the_results": {"notes": ["Within 1.5 eV of the Fermi level the density of states, per eV and atom and averaged over about 0.1 eV, is highest (1.07) at −1.45 eV. It stays above half of that from −1.63 to −0.38 eV, which reaches beyond those 1.5 eV. Within 1.5 eV of the Fermi level it is lowest (0.38) at +0.25 eV."]}, "run_times": {"this_property": ["Our DFT code, r²SCAN single point with density of states (14 atoms, 576 k-points, 2,904-point k-mesh for the density of states): 39 s on 16 vCPUs (AMD EPYC)."]}}